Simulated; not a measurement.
{"material": "an amorphous solid of 80.0% TeO₂, 15.0% Li₂O, 5.0% TiO₂ by moles", "nominal_atomic_percent": {"Li": 10.0, "O": 61.67, "Te": 26.67, "Ti": 1.67}, "how_its_cells_were_made": "The learned potential PET-MAD-S 1.6 cooled 6 melts of about 100 atoms (starting temperature 3200 to 3600 K) at 88 to 98 K/ps, with its pressure corrected to DFT's, to 45% of their starting temperature, and then to 300 K in a few ps. VASP, in r²SCAN+rVV10 without spin, then relaxed each glass's atoms and volume at 0 K. Springs kept the hot anions from pairing. So fast a quench leaves more disorder than a real glass has, and the composition may really crystallise or unmix.", "cell": "Number 2 of 6. One cell's values scatter about the glass's.", "atoms_in_the_cell": {"Li": 10, "O": 61, "Te": 27, "Ti": 1}, "structure": {"method": "A learned potential's quench, last relaxed in r²SCAN+rVV10 by our DFT code.", "cubic_cell_side_angstrom": 11.488, "positions_angstrom": {"Li": [[0.67, 5.86, 3.06], [10.12, 3.75, 3.14], [5.23, 10.21, 0.59], [6.99, 9.71, 2.64], [7.47, 7.05, 3.86], [6.56, 3.57, 9.24], [5.22, 5.53, 7.17], [6.96, 3.8, 3.04], [1.64, 8.94, 4.28], [6.97, 8.0, 5.96]], "O": [[8.3, 11.23, 2.45], [6.72, 6.06, 5.94], [1.84, 7.13, 3.96], [11.25, 4.73, 1.78], [1.42, 6.88, 6.67], [0.01, 0.34, 6.94], [7.31, 8.43, 7.92], [8.32, 10.65, 9.78], [9.1, 1.37, 8.3], [9.21, 5.65, 11.4], [6.6, 1.17, 9.3], [6.85, 1.19, 6.44], [4.86, 10.21, 2.49], [11.13, 2.56, 4.27], [8.23, 7.95, 2.17], [10.85, 7.69, 0.77], [9.3, 6.66, 7.33], [8.57, 2.65, 2.65], [8.44, 3.43, 9.81], [3.48, 9.29, 4.86], [2.2, 2.81, 9.48], [3.77, 9.74, 10.93], [5.11, 6.62, 8.7], [11.28, 2.81, 8.19], [10.62, 7.06, 3.35], [8.69, 8.14, 4.95], [2.58, 10.56, 7.09], [6.3, 1.3, 3.6], [6.59, 5.01, 10.73], [10.87, 3.68, 10.79], [7.24, 5.52, 1.77], [11.34, 7.65, 8.99], [0.18, 9.62, 5.27], [3.94, 5.27, 3.29], [9.18, 5.41, 4.82], [6.25, 3.78, 7.38], [4.78, 8.59, 6.99], [7.09, 9.77, 0.53], [3.56, 4.43, 7.47], [5.69, 0.7, 0.73], [6.14, 8.48, 4.16], [10.49, 1.11, 10.7], [1.96, 7.55, 10.81], [5.18, 10.72, 8.23], [2.13, 2.96, 2.91], [5.26, 3.19, 1.93], [9.85, 9.46, 7.46], [4.32, 1.58, 7.48], [1.68, 0.62, 4.3], [1.02, 10.35, 11.44], [3.12, 1.42, 0.83], [7.15, 3.52, 4.97], [1.52, 5.44, 9.12], [1.19, 0.42, 9.39], [9.86, 10.37, 0.39], [5.5, 7.65, 1.39], [4.84, 2.93, 9.73], [1.17, 4.76, 4.79], [2.69, 4.23, 0.79], [0.44, 0.98, 1.83], [0.97, 9.84, 2.73]], "Te": [[7.76, 0.1, 8.12], [9.27, 8.05, 8.58], [1.32, 1.71, 8.03], [10.13, 7.07, 5.31], [1.42, 2.67, 4.67], [1.67, 7.25, 8.71], [10.15, 8.54, 2.23], [7.94, 4.71, 6.27], [5.56, 8.4, 8.79], [4.32, 4.88, 1.54], [3.38, 4.33, 9.31], [7.15, 7.16, 0.73], [8.11, 11.28, 0.25], [7.96, 4.14, 0.1], [4.67, 1.02, 9.31], [5.58, 2.52, 6.14], [11.08, 10.83, 10.31], [0.18, 11.39, 3.39], [0.44, 10.02, 7.04], [2.38, 9.03, 0.4], [4.29, 10.39, 6.37], [4.48, 8.57, 3.32], [1.57, 2.45, 1.09], [2.49, 6.06, 5.29], [8.19, 1.18, 3.71], [4.71, 1.26, 2.17], [11.15, 5.42, 0.06]], "Ti": [[10.05, 2.53, 9.54]]}}, "density": {"method": "The volume that VASP's r²SCAN+rVV10 gave after the learned potential's quench.", "known_error": "It was 4% from the measured density (root mean square) in 45 oxide glasses and dense films.", "g_per_cm3": 4.97}, "thermal_conductivity": {"method": "Calculated by the harmonic theory of Allen and Feldman, in r²SCAN+rVV10 without spin, by our plane-wave PAW DFT code. That relaxed the cell's atoms again at its volume, to 0.003 eV/Å, and found its force constants by perturbation theory, at 500 eV and Γ. They were interpolated to 4×4×4 wavevectors, with the long-ranged forces of the Born charges. A mode's diffusivity sums its couplings to the others by the heat flux, and we gave that sum's delta function a Gaussian's standard deviation of 0.97 meV, which is four spacings of the lower half of the modes. The modes have Bose–Einstein statistics, and the structure is frozen at every temperature. Anharmonicity, the long free paths of sound waves, any electrons' heat and a film's interfaces are left out.", "known_error": "It usually reads low, and it failed its check on films. For about 55 bulk oxide glasses at room temperature, it gave a median 0.8 of the measured value, and 0.65 to 1.1 for eight in ten. About a quarter of those were measured as diffusivities, which we multiplied by our own heat capacities. For 19 oxide and nitride films the median was 0.8 too, but that range was 0.5 to 1.6, and it predicted the changes between one laboratory's films no better than assuming none. In–Zn and In–Ga–Zn oxides read 0.45 to 0.75, and no oxide of Hf or Zr could be checked. Other temperatures are nearly unchecked, and the cold values can be much lower still, as Si₃N₄'s was at 100 K.", "at_300_k_w_per_m_k": 0.504, "along_x_y_and_z_at_300_k_w_per_m_k": [0.481, 0.578, 0.453], "by_temperature_w_per_m_k": {"100 K": 0.281, "150 K": 0.367, "200 K": 0.428, "250 K": 0.472, "300 K": 0.504, "400 K": 0.545, "500 K": 0.568, "600 K": 0.582}}, "dielectric_response": {"method": "Perturbation theory in r²SCAN+rVV10 by our DFT code, on a shifted 2×2×2 mesh, with the ions' part from the harmonic modes at Γ. One soft mode can dominate that part in a cell.", "known_error": "These weren't themselves checked against measurements. In 356 oxide cells both constants were a median 2% above those of a method in VASP, whose static constant erred by about 25% against measured oxides. That one was 1.6 to 1.8 times too high for five of nine films with much La or Zr, and only 0.4 to 0.6 of the four highest measured constants, those of Nb₂O₅, SrTa₂O₆, LaLuO₃ and a bismuth borate.", "electronic_dielectric_constant": 4.19, "static_dielectric_constant": 21.0, "mean_born_charges_e": {"Li": 1.12, "O": -2.07, "Te": 4.06, "Ti": 5.08}}, "run_times": ["r²SCAN+rVV10 relaxation, perturbation theory with a field and Allen–Feldman sums in our DFT code (99 atoms): 665 s on 16 vCPUs (AMD EPYC)."]}